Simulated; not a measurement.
{"step": "ring-C6* → chain-C6*", "abbreviations": {"ring-C6": "a ring of bare carbon atoms, C6", "chain-C6": "a chain of bare carbon atoms, C6"}, "face": "Rh(111)", "about": "Part of a survey of atoms and small clusters of C, B, Si and P, some with N or O, which a precursor or co-reactant might leave in the thermal atomic layer deposition of Rh on itself. The slab was cut from the crystal at rev-vdW-DF2's lattice (a = 3.811 Å), and is 6.6 Å thick, with its lowest 50% of atoms held. In rev-vdW-DF2's tests of this slab with Cl, CO and an adatom, a finer k-mesh than the energies' moved an energy of adsorption by up to 0.01 eV (0.6%), a wider cell (where the site was the same) by 0.04 eV (2.1%), and more held layers by 0.06 eV (3.0%), where the percentages are of those energies' mean size. The clean slab has no moment in rev-vdW-DF2, but r²SCAN+rVV10 has a magnetic state that is 3 meV an atom lower, which isn't used.", "method": "Plane-wave PAW DFT in our DFT code. rev-vdW-DF2 made the structures and vibrations, from starts that learned potentials proposed, and r²SCAN+rVV10, optB88-vdW and RPBE are single points on those structures. optB88-vdW is close kin to rev-vdW-DF2, so their agreement shows little, and RPBE has no dispersion, so it binds large fragments too weakly. A star marks what is adsorbed. Each fragment is alone in its cell on a clean face, where a film that grows is crowded and rough. Energies are electronic, with no zero-point energy unless they say so. The slab is Rh64, with its lowest 32 atoms held, in a cell of 1.01 nm² by 22.5 Å, with a dipole correction. Its k-mesh is 2×2 shifted for structures and 3×3 shifted for energies, which are extrapolated from a Gaussian smearing of 0.2 eV. Each energy had a search for lower electronic states. rev-vdW-DF2's also tested for a magnet, and the other methods have spin only where it found one. Wavenumbers are with the slab held still, so by the reduced mass the stretch of a bond to one of its atoms is too low, by up to about half where that atom is much the lighter. Reactants and products are each at their lowest found, and apart, from runs that aren't among those timed here. Atoms count as bonded within 1.22 times the sum of their covalent radii plus 0.1 Å, and hollows of different stacking aren't told apart.", "search": "The learned potential PET-MAD began 18 scans and 40 guesses with the bonds half made, and refined the lowest, which it also tried at 24 other places. Another learned potential climbed from 32 copies of the lowest tops. DFT tried 1 of the lowest paths, and a lower one may exist. Moves between sites and conformers are taken to be faster than the step. One calculator jumped between all these structures, which is the likely cause of any warning on its trajectory's energy.", "known_errors": ["Against 15 barriers of small molecules on Ru, Rh, Ir and NiAl, derived from measurements (three are those of functionals that match molecular beams, one of them RPBE), the mean absolute error was 0.41 eV (46% of the mean size) in rev-vdW-DF2, 0.50 (55%) in r²SCAN+rVV10, 0.35 (39%) in optB88-vdW and 0.16 (18%) in RPBE. On average rev-vdW-DF2 put the 7 from the gas 0.56 eV (77%) too low, the 5 splittings on the surface 0.29 eV (31%) too low and the 3 recombinations 0.28 eV (22%) too high. In rev-vdW-DF2, 29 differences between them of over 0.2 eV (0.87 on average) were 58% off, and 86% had the right sign. So rev-vdW-DF2 missed our pass mark (0.2 eV and 25%, with differences under 50% off and 85% right in sign). RPBE met it. Trends between faces are barely tested. No measured case had a halogen, a precursor or a large ligand, or was on Mo or a silicide.", "No measured case had B, Si, P, a bare cluster or a C–C scission, and the error in an energy of formation grows with each atom.", "A random 162 steps were searched again on PET-MAD alone, about three times as hard and from another seed. In rev-vdW-DF2 its top was over 0.1 eV lower (about 14% of a typical barrier) in 24, and that much higher in 11. Only 10 of the lower ones were converged saddles that lead to the products, and those were at most 0.5 eV lower.", "As a test of the program alone, VASP made r²SCAN+rVV10 single points on the same structures for 1099 steps of smaller fragments without spin. Its barriers differed from our DFT code's by a mean 0.004 eV (0.6% of their mean size), and by at most 0.03."], "outcome": "The top is a saddle that was converged on DFT's forces, with a negative curvature along its mode. DFT relaxations from its two sides gave the structures before and after it. Those could stop at 0.05 eV/Å, so either may be a shelf and no true minimum.", "top_above_the_reactants_eV": {"rev-vdW-DF2": 1.17, "r²SCAN+rVV10": 1.17, "optB88-vdW": 1.15, "RPBE": 1.17, "range": "0.02 eV, 2% of their mean size (0.02 eV without RPBE)"}, "reaction_energy_eV": {"rev-vdW-DF2": -0.28, "r²SCAN+rVV10": -0.38, "optB88-vdW": -0.38, "RPBE": -0.43, "range": "0.15 eV, 41% of their mean size (0.10 eV without RPBE)", "signs": "agree"}, "rates": {"about": "By transition-state theory, at kT/h over the highest in free energy of the top and the two sides, with no tunnelling, diffusion or count of equivalent paths. Where two fragments meet, a constant is per site, and is to be multiplied by both coverages. The adsorbate's atoms vibrate harmonically on a rigid slab, with imaginary modes and those under 50 cm⁻¹ raised to that, which understates the entropy of what is loosely bound.", "°C": [200, 300, 400], "forward": {"rev-vdW-DF2_zero_point_change_to_the_top_eV": -0.08, "rev-vdW-DF2_prefactor_over_the_top_at_300_°C_per_s": "3.3e+13", "log10_rate_constant_per_s": {"rev-vdW-DF2": [1.8, 3.9, 5.4], "r²SCAN+rVV10": [1.8, 4.0, 5.5], "optB88-vdW": [2.0, 4.1, 5.6], "RPBE": [1.9, 4.0, 5.5], "range": [0.2, 0.2, 0.2], "range_without_RPBE": [0.2, 0.2, 0.2]}}, "backward": {"rev-vdW-DF2_zero_point_change_to_the_top_eV": 0.0, "rev-vdW-DF2_prefactor_over_the_top_at_300_°C_per_s": "3.8e+11", "log10_rate_constant_per_s": {"rev-vdW-DF2": [-3.8, -1.2, 0.6], "r²SCAN+rVV10": [-4.9, -2.1, -0.1], "optB88-vdW": [-4.7, -1.9, 0.1], "RPBE": [-5.4, -2.5, -0.5], "range": [1.6, 1.3, 1.1], "range_without_RPBE": [1.1, 0.9, 0.7]}}}, "in_rev-vdW-DF2": {"apart": {"ring-C6*": "C to 2 Rh (×6)", "chain-C6*": "C to 3 Rh (×2); C to 2 Rh (×2); C to 1 Rh (×2)"}, "along_the_path": {"before": {"eV_against_the_top_on_the_structures_mesh": -1.17, "parting_C4–C5_Å": 1.45, "bonded": "C to 2 Rh (×6)"}, "top": {"eV_against_the_top_on_the_structures_mesh": 0.0, "parting_C4–C5_Å": 2.21, "bonded": "C to 2 Rh (×6)"}, "after": {"eV_against_the_top_on_the_structures_mesh": -0.71, "parting_C4–C5_Å": 3.5, "bonded": "C to 2 Rh (×6)"}}, "at_the_top": {"bonds_to_the_slab_Å": {"C1–Rh(s)": [2.0, 2.25], "C2–Rh(s)": [2.0, 2.24], "C3–Rh(s)": [2.06, 2.23], "C4–Rh(s)": [1.92, 2.28], "C5–Rh(s)": [1.91, 2.28], "C6–Rh(s)": [2.06, 2.24]}, "own_bonds_Å": {"C1–C2": 1.45, "C2–C3": 1.43, "C3–C4": 1.38, "C1–C6": 1.43, "C5–C6": 1.38}, "bader_charge_e": -1.03, "bader_charges_e": {"C1": -0.12, "C2": -0.12, "C3": -0.2, "C4": -0.2, "C5": -0.2, "C6": -0.2}, "work_function_eV": {"clean": 5.43, "with_it": 5.45}, "d_band_centre_of_the_bonded_atoms_when_clean_eV": -1.77, "largest_move_of_a_slab_atom_Å": 0.17, "wavenumbers_cm-1": "460i 176 205 242 320 392 421 437 461 481 539 550 737 882 976 1084 1299 1303", "structure_Å": "C1 0.00 0.00 1.64; C2 -1.45 0.00 1.64; C3 -2.19 1.22 1.68; C4 -1.83 2.55 1.60; C5 0.38 2.55 1.59; C6 0.74 1.22 1.68; Rh(s) 0.68 -1.09 0.11; Rh(s) -0.73 1.35 0.00; Rh(s) -2.13 -1.09 0.11; Rh(s) -3.51 1.31 0.11; Rh(s) -2.12 3.75 0.12; Rh(s) 0.66 3.75 0.13; Rh(s) 2.06 1.29 0.11"}}, "run_times": ["a search for a fragment's poses with the learned potential PET-MAD (70 atoms): 678 s on 16 vCPUs (Intel Xeon).", "a search for a step's saddles with the learned potential PET-MAD (70 atoms): 341 s on 16 vCPUs (AMD EPYC).", "rev-vdW-DF2 search for a saddle and its ends in our DFT code, with the learned potential PET-MAD choosing the steps (70 atoms): 350 s on 16 vCPUs (AMD EPYC).", "rev-vdW-DF2 relaxation of a slab in our DFT code (64 atoms): 27 s on 16 vCPUs (AMD EPYC).", "rev-vdW-DF2 single point on a slab in our DFT code, with a search for lower electronic states, 3 runs (64 to 70 atoms): 21 to 282 s each on 16 vCPUs (AMD EPYC).", "r²SCAN+rVV10 single point on a slab in our DFT code, with a search for lower electronic states, 2 runs (64 to 70 atoms): 103 to 112 s each on 16 vCPUs (AMD EPYC).", "optB88-vdW single point on a slab in our DFT code, with a search for lower electronic states, 2 runs (64 to 70 atoms): 43 to 46 s each on 16 vCPUs (AMD EPYC).", "RPBE single point on a slab in our DFT code, with a search for lower electronic states, 2 runs (64 to 70 atoms): 26 to 49 s each on 16 vCPUs (AMD EPYC).", "searches for saddles and their ends with a learned potential, and not DFT (70 atoms): 9 s on one shared H100.", "rev-vdW-DF2 force constants of an adsorbate by finite differences in our DFT code (70 atoms): 577 s on 16 vCPUs (AMD EPYC)."]}